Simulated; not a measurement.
{"material": "amorphous Si₀.₈Ga₀.₂O₁.₉ on GaAs", "family": "amorphous insulators on silicon, germanium and other cubic channels", "design": {"channel": "GaAs", "host": "Si", "guest": "Ga", "share": 0.2, "nitrogen": 0}, "what": "one cell of amorphous Si₀.₈Ga₀.₂O₁.₉", "formula": "Ga8O76Si32", "method": "Quenched from the melt with the learned potential PET-MAD, which also gave the vibrations, and relaxed with its cell in r²SCAN (our DFT code). The gap with vibrations is from one snapshot, so its difference from the gap at rest is noisy. A gap is at Γ. It passes over one filled level for every 20 anions, and up to as many empty ones that are spread over fewer than ten atoms. The optical permittivity is from r²SCAN in VASP.", "check_against_measurements": {"summary": "This method failed its check, against internal photoemission from one group on 12 channels and photoemission from seven groups on silicon. Between channels, a change in the insulator's conduction edge over the channel's valence edge was 0.68 eV off (root mean square), where 0.5 was allowed and predicting no change gives 0.70. A change of insulator was 0.69 eV off for electrons, against 0.64, and 0.87 for holes, against 0.92. Without silica, both were about twice as far off as predicting no change. Against internal photoemission, the conduction edges of insulators other than silica lay 0.5 eV too low on silicon, on average, and 0.5 eV too high on germanium. Barriers for holes were 0.7 eV too high on average, and Al₂O₃'s and HfO₂'s on silicon 0.9 to 2.3 eV too high. Nine of the alloy channels weren't compared, SiGe among them. The channel's gap, which the barrier for electrons subtracts, is unchecked, as are the density, the permittivity and the bonds.", "properties": {}}, "caveats": ["By our own rule, a cell is partly crystallised if its cations' strongest Bragg peak is over half a perfect crystal's. Glassy ones have 0.15 to 0.4 of it, and some lie between.", "The hybrid's gaps of these glasses can miss those of real films by about 2 eV either way. Silica's is 9.9 eV against a measured 8.9 (Afanas'ev and Stesmans, 2000)."], "quench_ps": 13.8, "partly_crystallised": false, "density_g_cm3": 2.515, "optical_permittivity_zz": 2.216, "gap_ev": {"r2scan": 3.903, "hse06": 5.142, "dielectric_dependent_pbe0": 8.076, "dielectric_dependent_pbe0_with_vibrations": 7.857}, "cations": {"Ga": {"anions_around": 4.125, "median_bond_angstrom": 1.835}, "Si": {"anions_around": 4.0, "median_bond_angstrom": 1.619}}, "largest_force_left_ev_angstrom": 0.045, "structure_from_learned_potential": {"lattice_angstrom": [[12.048, 0.0, 0.0], [0.0, 12.048, 0.0], [0.0, 0.0, 12.048]], "sites_fractional": [["O", 0.4972, 0.5125, 0.0991], ["O", 0.173, 0.5771, 0.6371], ["O", 0.0523, 0.4153, 0.5785], ["O", 0.43, 0.601, 0.2923], ["Si", 0.4427, 0.595, 0.4253], ["O", 0.4632, 0.1169, 0.6656], ["O", 0.2406, 0.886, 0.7866], ["Si", 0.9235, 0.1205, 0.4203], ["Si", 0.9643, 0.2211, 0.9779], ["Si", 0.7167, 0.5772, 0.2136], ["O", 0.8532, 0.9383, 0.9355], ["Ga", 0.6498, 0.6519, 0.5742], ["Si", 0.2113, 0.9076, 0.1031], ["O", 0.2514, 0.9805, 0.9947], ["Si", 0.5746, 0.2369, 0.9537], ["O", 0.0188, 0.5672, 0.2271], ["Si", 0.9605, 0.3642, 0.4974], ["Si", 0.7754, 0.6002, 0.966], ["Si", 0.2008, 0.9854, 0.8716], ["Si", 0.9394, 0.567, 0.3338], ["O", 0.9401, 0.44, 0.389], ["O", 0.7851, 0.6962, 0.5257], ["O", 0.8778, 0.205, 0.0814], ["O", 0.6333, 0.3237, 0.4488], ["Si", 0.9149, 0.6955, 0.541], ["Si", 0.0549, 0.5228, 0.6629], ["O", 0.5373, 0.6745, 0.4737], ["O", 0.6586, 0.9218, 0.3204], ["O", 0.4837, 0.2944, 0.22], ["O", 0.2868, 0.2786, 0.1075], ["O", 0.0687, 0.9682, 0.8856], ["Ga", 0.3015, 0.1255, 0.6815], ["O", 0.8538, 0.3337, 0.5685], ["O", 0.511, 0.3267, 0.6268], ["O", 0.7229, 0.8614, 0.1], ["O", 0.1692, 0.7886, 0.0709], ["Si", 0.3825, 0.6403, 0.8249], ["Si", 0.4016, 0.218, 0.1379], ["O", 0.3205, 0.6208, 0.4773], ["O", 0.9439, 0.0359, 0.5214], ["O", 0.5366, 0.9671, 0.1481], ["O", 0.4669, 0.1958, 0.0222], ["O", 0.9789, 0.6545, 0.4279], ["O", 0.3784, 0.1054, 0.2044], ["O", 0.1665, 0.0489, 0.3894], ["Si", 0.6653, 0.9459, 0.1854], ["O", 0.1391, 0.1903, 0.2373], ["O", 0.6826, 0.1673, 0.991], ["O", 0.2181, 0.5608, 0.1251], ["O", 0.2726, 0.6598, 0.8953], ["O", 0.2427, 0.2162, 0.5818], ["O", 0.1195, 0.9771, 0.1763], ["Si", 0.154, 0.2661, 0.1275], ["Si", 0.7618, 0.845, 0.9708], ["O", 0.5971, 0.3661, 0.991], ["O", 0.6737, 0.177, 0.6447], ["Si", 0.5625, 0.9837, 0.395], ["O", 0.1194, 0.9677, 0.6227], ["O", 0.321, 0.8996, 0.1795], ["O", 0.0962, 0.3818, 0.1534], ["O", 0.7404, 0.0571, 0.1739], ["Ga", 0.7424, 0.2444, 0.5302], ["Si", 0.0951, 0.5152, 0.1286], ["O", 0.8557, 0.5269, 0.8883], ["Ga", 0.2701, 0.6774, 0.0453], ["O", 0.8007, 0.1659, 0.4141], ["O", 0.969, 0.0725, 0.3048], ["O", 0.4126, 0.7074, 0.0974], ["O", 0.2281, 0.7806, 0.5867], ["O", 0.9336, 0.1326, 0.882], ["O", 0.5138, 0.9136, 0.7401], ["O", 0.0901, 0.204, 0.0256], ["O", 0.4655, 0.4636, 0.4579], ["O", 0.6342, 0.734, 0.6991], ["Si", 0.7515, 0.1715, 0.108], ["Si", 0.2735, 0.6529, 0.5971], ["Si", 0.4765, 0.9788, 0.6339], ["Si", 0.42, 0.9773, 0.2157], ["O", 0.2412, 0.1008, 0.8127], ["O", 0.3678, 0.6504, 0.6905], ["Ga", 0.1544, 0.1628, 0.4812], ["Si", 0.9421, 0.0007, 0.8581], ["O", 0.6161, 0.668, 0.1969], ["Ga", 0.587, 0.3933, 0.1479], ["O", 0.5525, 0.9559, 0.5278], ["Si", 0.9763, 0.4722, 0.9034], ["O", 0.8156, 0.6067, 0.2981], ["O", 0.4434, 0.9478, 0.3447], ["O", 0.6529, 0.5979, 0.9159], ["Ga", 0.539, 0.5102, 0.9468], ["Si", 0.5575, 0.2194, 0.6905], ["O", 0.5522, 0.2326, 0.8228], ["Si", 0.4859, 0.6301, 0.1742], ["O", 0.4739, 0.7359, 0.8552], ["O", 0.9227, 0.9732, 0.7271], ["O", 0.6444, 0.4983, 0.5887], ["O", 0.6576, 0.8529, 0.8873], ["O", 0.047, 0.4833, 0.79], ["O", 0.9552, 0.3416, 0.9253], ["O", 0.7721, 0.5507, 0.0924], ["Si", 0.5745, 0.7998, 0.7949], ["O", 0.822, 0.7262, 0.9656], ["O", 0.6903, 0.2621, 0.1898], ["O", 0.0356, 0.5301, 0.008], ["Si", 0.9837, 0.9438, 0.6116], ["Si", 0.1009, 0.0665, 0.2715], ["Ga", 0.6043, 0.2429, 0.3182], ["O", 0.573, 0.1159, 0.3851], ["O", 0.3366, 0.9737, 0.6145], ["O", 0.0126, 0.2318, 0.456], ["Si", 0.5626, 0.4124, 0.5325], ["O", 0.956, 0.6096, 0.6377], ["O", 0.4324, 0.5165, 0.8477], ["O", 0.6581, 0.4645, 0.2578], ["O", 0.963, 0.8198, 0.5716], ["Si", 0.228, 0.8924, 0.654]]}, "structure_after_r2scan": {"lattice_angstrom": [[12.167, -0.177, 0.244], [-0.177, 12.214, -0.078], [0.244, -0.078, 11.881]], "sites_fractional": [["O", 0.5102, 0.5205, 0.0882], ["O", 0.1981, 0.5519, 0.6214], ["O", 0.0436, 0.4189, 0.5691], ["O", 0.4455, 0.5868, 0.2898], ["Si", 0.4608, 0.5905, 0.4236], ["O", 0.4513, 0.1118, 0.6702], ["O", 0.2277, 0.8781, 0.7989], ["Si", 0.9206, 0.1195, 0.4266], ["Si", 0.9582, 0.2351, 0.9673], ["Si", 0.7231, 0.5815, 0.2102], ["O", 0.8427, 0.9548, 0.9391], ["Ga", 0.6586, 0.6405, 0.5779], ["Si", 0.2067, 0.8992, 0.1117], ["O", 0.2384, 0.9774, 0.0034], ["Si", 0.5718, 0.2376, 0.9533], ["O", 0.0179, 0.5668, 0.2181], ["Si", 0.9528, 0.3665, 0.4898], ["Si", 0.7908, 0.6119, 0.9594], ["Si", 0.1903, 0.9816, 0.8807], ["Si", 0.9391, 0.5673, 0.3292], ["O", 0.9352, 0.442, 0.382], ["O", 0.8037, 0.6634, 0.548], ["O", 0.8703, 0.215, 0.0738], ["O", 0.6291, 0.3271, 0.4484], ["Si", 0.93, 0.6921, 0.5433], ["Si", 0.0717, 0.5215, 0.6539], ["O", 0.5671, 0.6586, 0.4609], ["O", 0.6456, 0.9316, 0.3176], ["O", 0.4741, 0.3054, 0.2225], ["O", 0.2815, 0.2768, 0.1062], ["O", 0.0579, 0.9716, 0.8946], ["Ga", 0.2901, 0.1159, 0.6821], ["O", 0.8429, 0.3372, 0.5607], ["O", 0.4968, 0.3187, 0.6269], ["O", 0.7025, 0.8701, 0.0945], ["O", 0.1795, 0.7772, 0.0774], ["Si", 0.3959, 0.6328, 0.8282], ["Si", 0.3933, 0.2237, 0.1431], ["O", 0.3469, 0.6385, 0.4772], ["O", 0.9757, 0.0504, 0.5303], ["O", 0.5268, 0.9839, 0.1507], ["O", 0.466, 0.1982, 0.0295], ["O", 0.9851, 0.654, 0.4218], ["O", 0.3695, 0.115, 0.2149], ["O", 0.1622, 0.0538, 0.3814], ["Si", 0.6529, 0.9579, 0.1822], ["O", 0.1215, 0.1724, 0.2125], ["O", 0.6783, 0.1702, 0.9844], ["O", 0.227, 0.5559, 0.1364], ["O", 0.2884, 0.6445, 0.9067], ["O", 0.2215, 0.1982, 0.5891], ["O", 0.1064, 0.9551, 0.1852], ["Si", 0.1477, 0.2663, 0.1224], ["Si", 0.7537, 0.8558, 0.9669], ["O", 0.5997, 0.366, 0.9865], ["O", 0.6601, 0.1781, 0.6431], ["Si", 0.553, 0.9939, 0.3966], ["O", 0.1225, 0.9522, 0.6274], ["O", 0.3148, 0.9076, 0.1858], ["O", 0.102, 0.379, 0.172], ["O", 0.7344, 0.0646, 0.1677], ["Ga", 0.7324, 0.2448, 0.5272], ["Si", 0.1054, 0.507, 0.1327], ["O", 0.8908, 0.5572, 0.8892], ["Ga", 0.283, 0.6725, 0.0575], ["O", 0.7946, 0.1419, 0.4348], ["O", 0.9606, 0.0626, 0.3109], ["O", 0.4213, 0.7113, 0.1098], ["O", 0.2248, 0.7649, 0.6017], ["O", 0.9364, 0.1409, 0.8728], ["O", 0.5063, 0.9112, 0.7437], ["O", 0.0839, 0.231, 0.009], ["O", 0.4638, 0.4619, 0.4653], ["O", 0.6306, 0.7437, 0.6851], ["Si", 0.7441, 0.178, 0.1021], ["Si", 0.2876, 0.648, 0.5989], ["Si", 0.469, 0.9763, 0.6395], ["Si", 0.4098, 0.9893, 0.2226], ["O", 0.2369, 0.0925, 0.8197], ["O", 0.3758, 0.651, 0.6949], ["Ga", 0.1283, 0.1451, 0.4938], ["Si", 0.9385, 0.0089, 0.8597], ["O", 0.6264, 0.6707, 0.1947], ["Ga", 0.5837, 0.3988, 0.1444], ["O", 0.5465, 0.9614, 0.5295], ["Si", 0.9903, 0.4754, 0.8989], ["O", 0.8181, 0.6079, 0.298], ["O", 0.4327, 0.9599, 0.3518], ["O", 0.6784, 0.5865, 0.8977], ["Ga", 0.5579, 0.5086, 0.9341], ["Si", 0.5441, 0.2163, 0.6909], ["O", 0.5407, 0.2312, 0.8246], ["Si", 0.4981, 0.6316, 0.1722], ["O", 0.4861, 0.7292, 0.8602], ["O", 0.9235, 0.9716, 0.7286], ["O", 0.6333, 0.4917, 0.6044], ["O", 0.6595, 0.8601, 0.8763], ["O", 0.0621, 0.4804, 0.7818], ["O", 0.9386, 0.3517, 0.9128], ["O", 0.7829, 0.5626, 0.0863], ["Si", 0.5748, 0.8038, 0.7893], ["O", 0.817, 0.7425, 0.962], ["O", 0.6785, 0.2648, 0.186], ["O", 0.0619, 0.5078, 0.005], ["Si", 0.9889, 0.9418, 0.6127], ["Si", 0.0908, 0.057, 0.2688], ["Ga", 0.5881, 0.2509, 0.3168], ["O", 0.5669, 0.1246, 0.3869], ["O", 0.3324, 0.9613, 0.622], ["O", 0.0022, 0.2359, 0.4494], ["Si", 0.5553, 0.4091, 0.5394], ["O", 0.9959, 0.6263, 0.6374], ["O", 0.4506, 0.5136, 0.8396], ["O", 0.6618, 0.4681, 0.2498], ["O", 0.9554, 0.8257, 0.5606], ["Si", 0.2249, 0.8791, 0.6642]]}, "run_times": ["r²SCAN and HSE06 on the channel's crystal in our DFT code (8 atoms): 46 s on 16 vCPUs (Intel Xeon).", "melt, quench and vibrations of the glass with PET-MAD, 6 runs (116 atoms): 928 to 2,333 s each on 4 vCPUs (AMD EPYC, Intel Xeon).", "r²SCAN relaxation of the glass in our DFT code, 6 runs (116 atoms): 116 to 770 s each on 16 vCPUs (AMD EPYC, Intel Xeon).", "levels of the glass in our DFT code, once with HSE06 and twice with dielectric-dependent PBE0, 6 runs (116 atoms): 387 to 1,150 s each on 16 vCPUs (AMD EPYC, Intel Xeon).", "melt and quench of the insulator on the channel with PET-MAD, 10 runs (245 atoms): 546 to 1,340 s each on 16 vCPUs (AMD EPYC, Intel Xeon).", "r²SCAN relaxation of the stack in our DFT code, 10 runs (245 atoms): 225 to 753 s each on 16 vCPUs (AMD EPYC, Intel Xeon)."]}